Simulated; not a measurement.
{"formula": "ScZr2TaC4", "space_group": "P2/m", "property": "optical response and colour of a metal", "method": {"name": "r²SCAN", "program": "dft", "known_error": "In our tests on 21 metals, its reflectance near 633 nm missed the measured one by 4 percentage points in the median, but by 19 to 28 in copper, TiN and AuAl₂, and in an earlier test by 38 in VN."}, "notes": ["The spectrum is that of independent particles, without local fields or spin–orbit coupling. The free electrons' damping isn't calculated, but taken as 0.1 eV. The transitions between bands are smeared by 0.1 eV, and their lifetimes, which would smooth peaks and dips, are left out.", "A reflectance is a flat surface's at normal incidence, and the colour is that of its mirror reflection in daylight. They and ε are means over polarisations. The film is free-standing and has that mean ε, and the sunlight is AM1.5G. The sphere is far smaller than the wavelength, and a value for a range is a mean over photon energy.", "The lowest plasmon is taken as the first energy at which ε₁ rises through zero with an ε₂ under 2, or under 5 if that zero is sharp. The strongest peak of energy loss can lie far higher. Over 8 eV ε₁ often grazes zero, so the plasmon can be many eV wide, and another zero could have counted. Its energy hasn't been tested against measurement."], "structure": {"cell": {"a": 5.644, "b": 3.269, "c": 5.67, "beta": 109.26}, "sites": [["Sc", "1a", 0, 0, 0], ["Zr", "1e", 0.5, 0.5, 0], ["Zr", "1g", 0.5, 0, 0.5], ["Ta", "1f", 0, 0.5, 0.5], ["C", "2m", 0.2397, 0, 0.7401], ["C", "2n", 0.2451, 0.5, 0.2579]], "relaxed_in": "r²SCAN", "starting_structure": "a calculated one from the Alexandria database"}, "values": {"unscreened_plasma_energy_of_free_electrons_eV": 3.45, "least_unscreened_plasma_energy_over_polarisations_eV": 3.39, "polarisation_of_plasmon_and_onset": "none, as they are those of the mean ε", "lowest_plasmon_eV": 16.69, "interband_onset_eV": null, "reflectance_percent": {"450 nm": 40, "550 nm": 43, "633 nm": 46, "650 nm": 46}, "permittivity_at_633_nm": {"ε1": 3.9, "ε2": 15}, "interband_ε2": {"0.5 eV": 31, "0.75 eV": 28, "1 eV": 24, "1.25 eV": 21, "1.5 eV": 18, "2 eV": 15, "3 eV": 12, "5 eV": 9.6}, "colour_CIELAB": {"L*": 72, "a*": 1, "b*": 3, "C*": 4}, "sunlight_absorbed_by_an_opaque_piece_percent": 51, "daylight_through_a_10_nm_film_percent": 32, "width_of_hyperbolic_range_eV": 0.0, "absorption_of_a_small_sphere_in_water_um2_per_um3": {"400 to 700 nm": 15, "700 to 1350 nm": 6.4}, "mean_interband_ε2_from_800_to_2500_nm": 24}, "ground_state": {"method": "r²SCAN", "program": "dft", "energy_above_hull_meV_per_atom": 29, "magnetic_order": "none"}, "notes_on_the_results": {"notes": ["The free electrons' plasma energy is 3.45 eV (3.5 along a, 3.4 along b and 3.4 perpendicular to the ab plane). The mean ε₁ first rises through zero at 0.81 eV, but with an ε₂ of 29 that is too damped to count as a plasmon. The lowest zero that is sharp, or has little loss, is the plasmon at 16.69 eV.", "The mean ε₂ of the transitions between bands is already over 1 at 0.3 eV, the lowest energy that is looked at, so no onset is given. A clear window, in which it stays under 1 just above the plasmon, is looked for only where the plasmon lies under 5 eV.", "The absorption of a small sphere of it in water has no strong, clear peak between 0.5 and 5 eV, but rises to 42 μm² per μm³ by 5 eV. The sphere's plasmon needs ε₁ near −3.5 and a small ε₂.", "From 6.41 eV to 8 eV, the highest that is looked at, ε₁ is negative for one polarisation and positive for another, and that is the widest of several such stretches. But to count as hyperbolic it has to be larger in size than ε₂ in both, and no such range is 0.05 eV wide. Within that stretch it comes nearest at 6.70 eV, where ε is −0.40 + 7.8i at 23° from a and 0.48 + 8.7i along b."]}, "run_times": {"this_property": ["r²SCAN single point with independent-particle optics (8 atoms, 616 k-points, 308-point k-mesh for the optics, 86 bands, k·p interpolation between the k-points): 69 s on 4 vCPUs (AMD EPYC)."]}}